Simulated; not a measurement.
{"formula": "TiCrAl6", "space_group": "P4/mmm", "property": "orbital make-up of the electronic states", "method": {"name": "r²SCAN, with Löwdin's projections of the states", "program": "our DFT code", "known_error": "In our tests on 61 crystals, our DFT code and VASP agreed within 0.05 eV on a centre and 1 point on a share nine times in ten, but another choice of orbitals often changes a share by 10 to 60% of itself, and typically moves a centre by 0.1 eV, or by 0.3 for an early metal's d and 0.7 for a metal's p."}, "notes": ["Our DFT code projects the states on free atoms' orbitals, made orthogonal by Löwdin's method, and our own script averages over energy, so counts and shares are approximate.", "A shell's centre is the mean energy of the middle 80% of its filled states, over all its element's atoms, and its marks are the means around their 10% and 90% points. Its count includes its share of the bonds, so a formally empty shell has one too.", "Energies are from the Fermi level, and states are counted down to −17 eV. A shell may have gaps between its marks, so its centre is a mean and needn't be a level. Weight in a distant band can pull a mark far out, and the centre too.", "Densities of states are of both spins, and are converged to about 5%, except beside narrow peaks and in dips. Those at the Fermi level are averaged over about 0.1 eV, so beside a steep edge they take in its tail.", "The rest of the states lies in shells that aren't named, such as most elements' outer s, or in no orbital, as between the atoms. Most metals' empty p shells aren't projected on, so their neighbours' counts and shares take in part of that weight.", "The remaining notes are on the crystal's structure and ground state.", "r²SCAN puts the magnetic metals Cr, Fe and Co too low in energy beside many of their compounds, so one that has been made can seem unstable, most of all where that element is among its competing phases.", "r²SCAN can give a metal moments that are too large, or that the real one lacks, and can choose the wrong order."], "caution": "The crystal's structure or ground state is in some doubt; see the notes after the results.", "structure": {"cell": {"a": 3.925, "c": 7.901}, "sites": [["Ti", "1a", 0, 0, 0], ["Cr", "1b", 0, 0, 0.5], ["Al", "1c", 0.5, 0.5, 0], ["Al", "1d", 0.5, 0.5, 0.5], ["Al", "4i", 0, 0.5, 0.2561]], "relaxed_in": "r²SCAN", "starting_structure": "a calculated one from the Alexandria database"}, "values": {"filled_shells": {"Ti 3d": {"electrons_per_atom": 3.2, "centre_eV": -1.96, "lower_mark_eV": -4.8, "upper_mark_eV": -0.4}, "Cr 3d": {"electrons_per_atom": 5.3, "centre_eV": -2.17, "lower_mark_eV": -4.5, "upper_mark_eV": -0.7}, "Al 3p": {"electrons_per_atom": 2.2, "centre_eV": -4.26, "lower_mark_eV": -8.5, "upper_mark_eV": -1.2}}, "states_at_the_fermi_level_per_eV_per_atom": 0.3, "mean_states_per_eV_per_atom_in_ranges_from_the_fermi_level": {"−1.5 to 0 eV": 0.42, "−0.3 to 0 eV": 0.3, "0 to 0.3 eV": 0.31, "0 to 1.5 eV": 0.6}, "shares_at_the_fermi_level_percent": {"Ti 3d": 37, "Al 3p": 29, "Cr 3d": 16, "the rest": 17}, "states_at_the_fermi_level_per_eV_per_atom_of_its_element": {"Ti 3d": 0.88, "Cr 3d": 0.39, "Al 3p": 0.12}}, "ground_state": {"method": "r²SCAN", "program": "our DFT code", "energy_above_hull_meV_per_atom": 39, "magnetic_order": "ferromagnetic"}, "notes_on_the_results": {"notes": ["Within 1.5 eV of the Fermi level the density of states, per eV and atom and averaged over about 0.1 eV, is highest (0.91) at +1.45 eV. Within 1.5 eV of the Fermi level it is lowest (0.28) at +0.05 eV.", "The remaining notes are on the crystal's structure and ground state.", "Another structure of this formula, one built by analogy with a form of TiMoAl₆, in space group P4/mmm too but with its atoms arranged differently, lies 29 meV per atom below the crystal."]}, "run_times": {"this_property": ["Our DFT code, r²SCAN single point with density of states (8 atoms, 405 k-points, 2,601-point k-mesh for the density of states, spin-polarised): 23 s on 16 vCPUs (Intel Xeon)."]}}